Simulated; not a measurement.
{"formula": "Mn2Au8In", "space_group": "C2/m", "property": "orbital make-up of the electronic states", "method": {"name": "r²SCAN, with Löwdin's projections of the states", "program": "our DFT code", "known_error": "In our tests on 61 crystals, our DFT code and VASP agreed within 0.05 eV on a centre and 1 point on a share nine times in ten, but another choice of orbitals often changes a share by 10 to 60% of itself, and typically moves a centre by 0.1 eV, or by 0.3 for an early metal's d and 0.7 for a metal's p."}, "notes": ["Our DFT code projects the states on free atoms' orbitals, made orthogonal by Löwdin's method, and our own script averages over energy, so counts and shares are approximate.", "A shell's centre is the mean energy of the middle 80% of its filled states, over all its element's atoms, and its marks are the means around their 10% and 90% points. Its count includes its share of the bonds, so a formally empty shell has one too.", "Energies are from the Fermi level, and states are counted down to −12 eV, or −17 for In 5s and In 5p. A shell may have gaps between its marks, so its centre is a mean and needn't be a level. Weight in a distant band can pull a mark far out, and the centre too.", "Densities of states are of both spins, and are converged to about 5%, except beside narrow peaks and in dips. Those at the Fermi level are averaged over about 0.1 eV, so beside a steep edge they take in its tail.", "These states are calculated without spin–orbit coupling, which would split Au 5d and In 5p.", "The remaining notes are on the crystal's structure and ground state.", "r²SCAN can give a metal moments that are too large, or that the real one lacks, and can choose the wrong order."], "caution": "Some of these results are doubtful; see the notes after them.", "values": {"filled_shells": {"Mn 3d": {"electrons_per_atom": 5.4, "centre_eV": -3.6, "lower_mark_eV": -5.7, "upper_mark_eV": -2.0}, "Au 5d": {"electrons_per_atom": 9.7, "centre_eV": -4.75, "lower_mark_eV": -6.5, "upper_mark_eV": -2.8}, "In 5s": {"electrons_per_atom": 1.4, "centre_eV": -6.06, "lower_mark_eV": -9.3, "upper_mark_eV": -0.9}, "In 5p": {"electrons_per_atom": 2.5, "centre_eV": -4.3, "lower_mark_eV": -7.8, "upper_mark_eV": -0.6}}, "states_at_the_fermi_level_per_eV_per_atom": 0.27, "mean_states_per_eV_per_atom_in_ranges_from_the_fermi_level": {"−1.5 to 0 eV": 0.32, "−0.3 to 0 eV": 0.3, "0 to 0.3 eV": 0.28, "0 to 1.5 eV": 0.37}, "shares_at_the_fermi_level_percent": {"Mn 3d": 18, "Au 5d": 17, "In 5p": 12, "In 5s": 4, "the rest": 49}, "states_at_the_fermi_level_per_eV_per_atom_of_its_element": {"Mn 3d": 0.26, "Au 5d": 0.063, "In 5s": 0.12, "In 5p": 0.36}}, "structure": {"cell": {"a": 14.782, "b": 4.14, "c": 6.552, "beta": 106.66}, "sites": [["Mn", "4i", 0.276, 0, 0.3557], ["Au", "4i", 0.1013, 0, 0.4562], ["Au", "4i", 0.182, 0, 0.9116], ["Au", "4i", 0.3554, 0, 0.8011], ["Au", "4i", 0.4537, 0, 0.277], ["In", "2a", 0, 0, 0]], "relaxed_in": "r²SCAN", "starting_structure": "a calculated one from the Alexandria database"}, "ground_state": {"method": "r²SCAN", "program": "our DFT code", "energy_above_hull_meV_per_atom": 25, "magnetic_order": "antiferromagnetic"}, "notes_on_the_results": {"notes": ["Within 1.5 eV of the Fermi level the density of states, per eV and atom and averaged over about 0.1 eV, is highest (0.69) at the upper end of that range. Within 1.5 eV of the Fermi level it is lowest (0.27) at the Fermi level.", "The rest of the states lies in shells that aren't named, such as most elements' outer s, or in no orbital, as between the atoms. At the Fermi level it is so large that the named shells are a poor description. Most metals' empty p shells aren't projected on, so their neighbours' counts and shares take in part of that weight.", "The remaining notes are on the crystal's structure and ground state.", "Against the structure on which the magnetic orders were first compared, the lowest one's relaxation strains the crystal by up to 1.7% and shifts atoms by up to 0.05 Å."]}, "run_times": {"this_property": ["Our DFT code, r²SCAN single point with density of states (22 atoms, 243 k-points, 1,734-point k-mesh for the density of states, spin-polarised): 4.4 min on 16 vCPUs (AMD EPYC)."]}}